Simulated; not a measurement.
{"formula": "Li5BiO5", "space_group": "C2/m", "property": "point defect", "of": {"defect": "Li vacancy", "site": ["Li", "2a", 0, 0, 0]}, "method": {"name": "r²SCAN supercell at one k-point, searched from several starting structures in PBEsol, corrected for its size, and set against HSE06's band edges", "program": "VASP 6.6.1, with our DFT code for the band edges and the permittivity, and pydefect 0.10.1 for the correction"}, "notes": ["Only the nearest neighbours are listed, so longer bonds may be left out.", "The remaining notes are on the crystal's structure and ground state.", "The gap in r²SCAN is typically 20 to 30% too narrow, by our tests."], "caution": "Some of these results are doubtful; see the notes after them.", "structure": {"cell": {"a": 9.83, "b": 4.196, "c": 5.944, "beta": 109.45}, "sites": [["Li", "2a", 0, 0, 0], ["Li", "4i", 0.2878, 0, 0.1564], ["Li", "4i", 0.3111, 0, 0.64], ["Bi", "2c", 0, 0, 0.5], ["O", "2d", 0, 0.5, 0.5], ["O", "4i", 0.1492, 0, 0.3212], ["O", "4i", 0.1642, 0, 0.8259]], "relaxed_in": "r²SCAN", "starting_structure": "a calculated one from the Materials Project"}, "values": {"stable_charges": null, "transition_levels": null, "formation_energy_with_fermi_level_at_valence_band_top_eV": null, "formation_energy_with_fermi_level_in_mid_gap_eV": null}, "ground_state": {"method": "r²SCAN", "program": "our DFT code", "energy_above_hull_meV_per_atom": 0, "magnetic_order": "none"}, "notes_on_the_results": {"notes": ["Charges from +1 to −1 were calculated, in a supercell of 88 atoms whose images lie 9.8 Å apart. There, at one mean-value k-point, away from Γ, VASP relaxed ten defect structures with PBEsol, and then, with r²SCAN, the best at each charge that the defect held. A relaxation stops, often at its first step in the second functional, once it is predicted to gain under 4 meV more in the first or 8 meV in the second, and that gain is counted. One that runs out of steps may have up to 50 meV left. The size correction (after Kumagai and Oba) uses a static permittivity of 12 to 23 by axis. Of three sites it is on the one that is lowest at a charge of −1, by 0.15 and 0.28 eV in PBEsol. Its other charges were started only there, and on another site its levels may differ.", "The band edges are HSE06's, by our DFT code, 3.0 eV apart. Aligned by the mean electrostatic potential, HSE06's valence-band top lies 0.71 eV below r²SCAN's, and its conduction-band bottom 0.22 eV above r²SCAN's, whose gap is 2.11 eV with the supercell's settings. These values leave out spin–orbit coupling, which widens the ground state's gap by 0.03 eV. Unless it is said below, a deep level stays put while those edges move, so its depth changes by that edge's shift.", "The defect's levels aren't settled, since the perfect crystal itself gains by the distortion that the defect sets off.", "What follows is what came out all the same, and none of it is settled. Started from the distortion around one of the defect's states, the perfect supercell falls by 0.55 eV in PBEsol, and each state's energy may hold a gain of that kind. As the Fermi level rises through the gap, the defect's charge goes from +1 to 0, then −1. (+1/0) isn't settled: it comes out 0.08 eV above the valence-band top and 2.96 eV below the conduction-band bottom, but would move towards the trapped hole's level by as much as that one is too deep. The crossing (+1/−1) doesn't depend on that, and lies 0.58 eV above the valence-band top. (0/−1) lies 1.08 eV above the valence-band top and 1.96 eV below the conduction-band bottom: its hole traps itself on a pair of O that were 2.81 Å apart. That comes from the closed shell's own orbital, counted from the band edge, which avoids the self-interaction that spreads such a carrier. This level moves with that edge, so HSE06's shift is no part of its depth.", "At a charge of −1, its 4 nearest O (at first 1.98 to 2.19 Å away) move about 0.2 Å outwards. At a charge of +1, one O atom nearby moves 1.1 Å, and then has 1 O at 1.57 Å, while 2 other O atoms move 0.6 to 0.8 Å. At a charge of 0 the defect has the trapped hole. It is shared by two O, which close from 2.81 to 2.48 Å and hold 49% and 39% of its orbital.", "Formation energy, not settled: 0.89 eV with the Fermi level in mid-gap (1.25 eV at the valence-band top and −0.63 eV at the conduction-band bottom), with a chemical potential, counted from the element at 0 K, of −2.59 eV for Li, in equilibrium with solid Li₇BiO₆ from the Materials Project and solid Li₃BiO₃ from the Materials Project. By these energies the crystal can't form from O₂ at 1000 K and 1 bar (−1.10 eV for O), so the growth that needs the least of that gas is taken, whether or not it is the best. Where the energy is below zero, the defect would form until it had moved the Fermi level.", "At a charge of 0 the defect can capture an electron from the conduction-band bottom, which frees 1.96 eV. Its luminescence isn't settled, since its levels aren't, so these numbers are only for information. The atoms then move, by 2.5 amu^½ Å in mass-weighted distance, and give 1.20 eV to phonons, so the emission peaks at 0.77 eV. Of that relaxation, 0.39 eV is the correction for the cell's size, mostly for the ions' polarisation beyond it. The motion and its forces are only those within the cell. By the forces that set off that motion, the phonons' mean energy is 58 meV, and so the Huang–Rhys factor is 21. That makes the band 0.62 eV wide at half its height in the cold, and 0.69 eV at 300 K. The two states' parabolas cross 0.12 eV up, which is the classical barrier to capture without light. Any error in HSE06's gap passes into these energies.", "Another form of this crystal is 5 meV per atom lower, so this one may be unstable to a distortion that this supercell can't hold.", "The remaining notes are on the crystal's structure and ground state.", "The crystal's relaxation began in space group Cm with 11 atoms in the primitive cell, and ended within 0.03 Å of the higher symmetry of space group C2/m."], "on_the_method": {"known_error": "This sort of defect wasn't checked systematically, but donors' levels deeper than 0.1 eV were 0.4 eV from measured ones on average, and anion vacancies' 0.6 eV; formation energies were 0.5 eV off for Schottky and Frenkel pairs, nearly all in halides, and a like calculation of neutral oxygen vacancies was 0.8 eV off."}}, "run_times": {"this_property": ["Our DFT code, r²SCAN single point (11 atoms, 100 k-points): 6 s on 4 vCPUs (AMD EPYC).", "Our DFT code, HSE06 single point with band energies (11 atoms, 100 k-points, bands at 3 k-points): 59 s on 16 vCPUs (AMD EPYC).", "Our DFT code, r²SCAN single point with band energies (11 atoms, 240 k-points, bands at 4 k-points): 10 s on 4 vCPUs (AMD EPYC).", "Our DFT code, r²SCAN DFPT Γ-point phonons, permittivity and Born charges with their ground state (11 atoms, 135 k-points, further k-points of its own for the field's response): 23 s on 16 vCPUs (AMD EPYC).", "pydefect, finite-size charge corrections, 17 runs: 2 to 6 s each on 4 vCPUs (AMD EPYC), summing to 52 s.", "Its runs, timed or not, include those on the perfect crystal, and any on an element, but not those behind its hull of competing phases."]}}